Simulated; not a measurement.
{"formula": "Ca8SnGe2", "space_group": "C2/m", "property": "plasma frequency and Fermi velocity", "method": {"name": "r²SCAN", "program": "The DFT code and BoltzTraP2 26.3.1", "known_error": "In our tests on 28 metals, its plasma frequencies missed the measured ones by 13% in the median and were mostly too high, most of all in the magnets Fe and FeSn, at 1.7 and 2.6 times the measured."}, "notes": ["BoltzTraP2 interpolated the bands from 1332 irreducible k-points. The sums over the Fermi surface are at 300 K, without spin–orbit coupling. The plasma frequency is Drude's, unscreened. All electrons are taken to have one mean free path λ, which isn't calculated. Correlations that make electrons heavier are left out.", "These are the figures of the magnetic order that is given, and can change much with that order."], "caution": "The crystal's structure or ground state is in some doubt; see the notes after the results.", "values": {"plasma_frequency_eV": 1.69, "rms_fermi_velocity_1e5_m_per_s": 2.71, "resistivity_times_mean_free_path_1e-16_ohm_m2": 51.7, "lowest_plasma_frequency_eV": 1.08, "highest_plasma_frequency_eV": 1.98, "resistivity_times_mean_free_path_along_best_axis_1e-16_ohm_m2": 39.2, "resistivity_times_mean_free_path_along_worst_axis_1e-16_ohm_m2": 102, "spin_polarisation_of_current_percent": 13}, "structure": {"cell": {"a": 19.443, "b": 5.07, "c": 7.279, "beta": 104.13}, "sites": [["Ca", "4i", 0.0931, 0, 0.4542], ["Ca", "4i", 0.1684, 0, 0.9685], ["Ca", "4i", 0.2879, 0, 0.6733], ["Ca", "4i", 0.4613, 0, 0.2134], ["Sn", "2a", 0, 0, 0], ["Ge", "4i", 0.3095, 0, 0.2768]], "relaxed_in": "r²SCAN", "starting_structure": "a calculated one from the Alexandria database"}, "ground_state": {"method": "r²SCAN", "program": "dft", "energy_above_hull_meV_per_atom": 115, "magnetic_order": "ferromagnetic", "kind_of_order_is_decided_in_this_method": false}, "notes_on_the_results": {"notes": ["The plasma frequency is 1.98 eV at 2° from c, 1.86 along b and 1.08 at 2° from the normal to the bc plane, with a root mean square of 1.69.", "The resistivity times λ is 39.2 × 10⁻¹⁶ Ω m² at 3° from c, 44.1 along b and 102 at 3° from the normal to the bc plane, with a harmonic mean of 51.7.", "The mean plasma frequency is 1.27 eV for the majority spin and 1.11 eV for the minority spin, which add in squares. In these sums the two spins have 0.32 and 0.15 states per eV and atom, with root-mean-square velocities of 2.47 and 3.16 × 10⁵ m/s. With one relaxation time, the current's spin polarisation is 13%, in favour of the majority spin.", "The remaining notes are on the crystal's structure and ground state.", "The magnetic order is undecided, since a rougher run with opposed spins, which are slight within the atomic spheres, ended near or below parallel spins and wasn't followed up. DFT often gives a metal weak moments that the real one lacks, so this one's may not be real."]}, "run_times": {"this_property": ["r²SCAN single point with band energies, 8 runs (11 atoms, 280 k-points, spin-polarised): from 31 s (bands at 64 k-points) to 2.3 min (bands at 666 k-points) on 16 vCPUs, summing to 9.9 min.", "BoltzTraP2, band interpolation and Boltzmann transport, 4 runs (11 atoms): from 3 s (10 bands, 64 irreducible k-points) to 8 s (11 bands, 1,332 irreducible k-points) on 4 vCPUs (AMD EPYC), summing to 18 s.", "Together these used 2.7 vCPU-hours."]}}